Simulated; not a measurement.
{"formula": "Cs3K3CaBr8", "space_group": "R-3m", "property": "orbital make-up of the electronic states", "method": {"name": "r²SCAN+rVV10, with Löwdin's projections of the states", "program": "our DFT code", "known_error": "In our tests on 61 crystals, our DFT code and VASP agreed within 0.05 eV on a centre and 1 point on a share nine times in ten, but another choice of orbitals often changes a share by 10 to 60% of itself, and typically moves a centre by 0.1 eV, or by 0.3 for an early metal's d and 0.7 for a metal's p."}, "notes": ["Our DFT code projects the states on free atoms' orbitals, made orthogonal by Löwdin's method, and our own script averages over energy, so counts and shares are approximate.", "A shell's centre is the mean energy of the middle 80% of its filled states, over all its element's atoms, and its marks are the means around their 10% and 90% points. Its count includes its share of the bonds, so a formally empty shell has one too.", "Energies are from the valence-band top, and states are counted down to −17 eV. A shell may have gaps between its marks, so its centre is a mean and needn't be a level. Weight in a distant band can pull a mark far out, and the centre too.", "The shares of the highest filled and the lowest empty state are means over any states that are degenerate with them. Those within 0.3 eV can differ, since a flatter band nearby can outweigh that state.", "The empty d shell of Ca is projected on for the shares, and not for the counts.", "The empty d shell of Cs isn't projected on, so the other atoms' shares take in part of that weight.", "The d shell of Ca is wide enough to take in part of the neighbours' states, so its weight in the filled states can be too high.", "These states are calculated without spin–orbit coupling, which would split Br 4p and Cs 5p.", "The remaining notes are on the crystal's structure and ground state.", "The gap of a halide in r²SCAN+rVV10 is typically 25 to 35% too narrow, by our tests."], "caution": "Some of these results are doubtful; see the notes after them.", "structure": {"cell": {"a": 9.362, "c": 24.827}, "sites": [["Cs", "9d", 0.5, 0, 0.5], ["K", "9e", 0.5, 0, 0], ["Ca", "3a", 0, 0, 0], ["Br", "6c", 0, 0, 0.2599], ["Br", "18h", 0.1488, 0.8512, 0.0664]], "relaxed_in": "r²SCAN+rVV10", "starting_structure": "a calculated one from the Alexandria database"}, "values": {"filled_shells": {"Cs 5p": {"electrons_per_atom": 6.0, "centre_eV": -6.38, "lower_mark_eV": -6.5, "upper_mark_eV": -6.3}, "K 3p": {"electrons_per_atom": 6.0, "centre_eV": -11.42, "lower_mark_eV": -11.6, "upper_mark_eV": -11.3}, "Br 4p": {"electrons_per_atom": 5.8, "centre_eV": -0.52, "lower_mark_eV": -1.1, "upper_mark_eV": -0.1}}, "shares_within_0.3_eV_of_the_valence_band_top_percent": {"Br 4p": 97, "the rest": 2}, "shares_within_0.3_eV_of_the_conduction_band_bottom_percent": {"Br 4p": 2, "the rest": 98}, "shares_of_the_highest_filled_state_percent": {"Br 4p": 99, "the rest": 1}, "shares_of_the_lowest_empty_state_percent": {"the rest": 100}}, "ground_state": {"method": "r²SCAN+rVV10", "program": "our DFT code", "energy_above_hull_meV_per_atom": 38, "magnetic_order": "none"}, "notes_on_the_results": {"notes": ["The highest energy at which Cs 5p holds most of the states is −6.26 eV, and the next band begins 4.70 eV above that. The highest energy at which K 3p holds most of the states is −11.26 eV, and the next band begins 4.60 eV above that.", "The rest of the states lies in shells that aren't named, such as most elements' outer s, or in no orbital, as between the atoms. At the conduction-band bottom it is so large that the named shells are a poor description. Most metals' empty p shells aren't projected on, so their neighbours' counts and shares take in part of that weight."]}, "run_times": {"this_property": ["Our DFT code, r²SCAN+rVV10 single point with density of states, 2 runs (15 atoms, 4×4×4 k-mesh, 8×8×8 k-mesh for the density of states): 39 to 64 s each on 16 vCPUs (Intel Xeon).", "Of these, the runs added for the analysis of the shells (methods run: r²SCAN+rVV10) used 10 vCPU-minutes.", "Of these, the runs added for the analysis of the band edges (methods run: r²SCAN+rVV10) used 17 vCPU-minutes.", "A calculation may also rest on runs that weren't added for it."]}}